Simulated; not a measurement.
{"material": "amorphous Sb₅₀Se₅₀", "family": "infrared chalcogenide glasses", "design": {"base": "Sb", "second": "Se", "second_percent": 50, "third": null, "third_percent": 0, "fourth": null, "fourth_percent": 0}, "nominal_atomic_percent": {"Sb": 50.0, "Se": 50.0}, "method": "One cell of this glass, which learned potentials quenched from the melt and DFT then relaxed. One cell's values scatter about the glass's. The melts were cooled under a load, which was chosen to bring six trial glasses near their measured densities. So fast a quench leaves more disorder than a real glass has, and the composition may really crystallise or unmix. VASP then calculated the cells in r²SCAN+rVV10 at one k-point, without spin. A learned potential proposes how the ions follow a strain or a field, and directions in which it slides are pinned. That can leave one cell's modulus a fifth too high. The moduli are Voigt's averages, an upper bound. Neighbours are counted within 0.4 Å of the sum of their covalent radii but not across four-membered rings, and their means are over the atoms. The mean bond length averages each kind of bond's median. The formation energy is from the elements' crystals and molecules, with no correction. The electrons' responses are plain r²SCAN's. The spectrum is of independent electrons on a finer mesh, with the empty bands raised by HSE06's shift. Tauc's line is fitted where α is 100,000 to 400,000 per cm. The index is at 1550 nm, from that spectrum alone. The index leaves out the defects' absorption, below the Tauc gap or under 0.25 eV in r²SCAN. A nearly gapless cell's index can be a fifth from the others'.", "check_against_measurements": {"summary": "Against measurements on chalcogenide films and glasses, this method's mean error, and its root-mean-square error in a change, were: density 3% low and 4% (32 cases, and 1 with no value); Young's modulus 14% low and 20% (32 cases); index 7% high and 11% (18 cases); dielectric constant κ 4% high and 24% (8 cases, and 2 with no value); Tauc gap 22% low and 29% (27 cases). Over amorphous materials of all sorts, they were 1% high and 2% for 50 bond lengths, and 1% high and 13% for 53 coordination numbers. Between like materials the Tauc gap did no better than predicting no change. There were too few cases to judge dielectric constant κ. No formation energy or thermal conductivity was compared.", "properties": {"density": {"bar": "met", "least_change_taken_as_resolved": "10%"}, "Young's modulus": {"bar": "missed, with an error in a change of 20%, against a bar of 13% and 44% for predicting no change", "least_change_taken_as_resolved": "22%"}, "refractive index": {"bar": "missed, with an error in a change of 11%, against a bar of 3.5% and 22% for predicting no change", "least_change_taken_as_resolved": "13%"}, "mean bond length": {"bar": "missed, with an error in a change of 2.7% among films, against a bar of 2% and 22% for predicting no change", "least_change_taken_as_resolved": "4%"}, "mean coordination number": {"bar": "missed, with an error in a change of 13% (15% among films), against a bar of 10% and 69% for predicting no change", "least_change_taken_as_resolved": "17%"}}, "failed": {"Tauc gap, between like materials": "an error in a change of 29%, against a bar of 9% and 24% for predicting no change"}}, "atoms_in_the_cell": {"Sb": 50, "Se": 50}, "density_g_per_cm3": 5.54, "youngs_modulus_gpa": 24.354, "mean_coordination": 2.68, "mean_bond_length_angstrom": 2.714, "formation_energy_ev_per_atom": -0.127, "bulk_modulus_gpa": 18.608, "shear_modulus_gpa": 9.499, "failures": [], "structure_from_the_learned_potential": {"cubic_cell_side_angstrom": 14.232, "positions_angstrom": {"Sb": [[1.27, 10.172, 0.136], [13.021, 3.197, 1.159], [9.114, 4.701, 0.768], [8.051, 13.617, 4.004], [0.358, 13.014, 5.732], [11.791, 5.834, 0.884], [13.282, 10.565, 1.874], [9.14, 5.132, 5.167], [13.453, 1.487, 12.369], [13.37, 5.333, 6.092], [4.242, 3.92, 3.484], [2.748, 2.815, 10.677], [4.142, 7.812, 4.956], [4.265, 13.64, 5.465], [11.01, 3.906, 6.978], [3.762, 9.713, 1.513], [0.373, 3.14, 4.616], [1.005, 9.116, 7.166], [7.149, 12.552, 9.554], [11.502, 6.176, 3.924], [9.297, 2.244, 2.228], [12.515, 14.164, 9.154], [3.281, 10.531, 4.24], [11.065, 0.855, 5.883], [9.485, 13.717, 12.85], [6.659, 9.322, 11.816], [10.402, 6.004, 8.901], [9.699, 3.302, 11.756], [0.861, 11.228, 11.72], [2.682, 2.458, 0.26], [3.065, 9.884, 10.41], [13.464, 5.143, 10.316], [9.042, 9.833, 3.012], [6.628, 3.176, 13.312], [2.729, 0.473, 7.606], [11.65, 10.211, 8.866], [6.352, 12.593, 0.092], [2.978, 6.078, 8.653], [0.592, 7.26, 2.473], [5.847, 2.702, 6.749], [8.056, 4.557, 9.689], [9.025, 7.513, 6.818], [6.128, 7.061, 0.578], [2.706, 13.337, 12.389], [13.001, 13.389, 2.377], [6.638, 7.15, 8.451], [11.358, 10.915, 14.005], [2.57, 6.301, 12.513], [10.205, 7.985, 11.772], [6.508, 10.591, 6.08]], "Se": [[11.506, 5.77, 12.313], [4.509, 1.405, 9.257], [5.272, 5.345, 7.094], [13.712, 11.804, 8.669], [12.022, 13.464, 11.861], [1.236, 7.462, 10.551], [0.952, 4.635, 2.37], [3.156, 7.164, 2.075], [12.127, 12.656, 4.785], [11.227, 8.813, 4.112], [4.336, 5.167, 10.799], [9.039, 11.451, 5.146], [10.315, 8.576, 0.116], [10.859, 1.628, 0.195], [12.389, 9.305, 11.195], [13.523, 1.249, 6.731], [6.294, 12.173, 2.736], [4.738, 8.832, 7.384], [4.957, 4.697, 0.394], [12.798, 8.302, 7.446], [0.699, 10.267, 4.794], [6.583, 3.027, 4.231], [1.04, 0.258, 14.176], [1.741, 6.965, 5.889], [1.311, 4.007, 8.6], [4.107, 8.746, 12.539], [0.563, 4.277, 12.424], [8.16, 2.608, 7.964], [1.181, 13.834, 3.442], [10.245, 13.656, 7.904], [7.393, 6.752, 12.575], [2.9, 3.451, 5.688], [7.117, 1.416, 0.886], [11.913, 2.909, 3.491], [8.435, 1.049, 11.113], [0.242, 7.771, 14.105], [8.985, 11.622, 11.163], [4.523, 1.581, 12.748], [6.752, 14.059, 6.315], [7.124, 10.083, 0.015], [10.168, 12.157, 1.783], [3.781, 12.579, 0.531], [11.901, 2.788, 10.248], [0.859, 0.692, 10.482], [7.046, 8.525, 4.587], [7.829, 10.337, 8.348], [7.928, 6.391, 2.334], [3.71, 1.606, 2.414], [3.566, 12.212, 7.564], [5.166, 11.779, 11.176]]}}, "structure_relaxed_by_dft": {"cubic_cell_side_angstrom": 14.436, "positions_angstrom": {"Sb": [[1.685, 10.182, 0.208], [13.11, 3.16, 1.101], [9.233, 5.006, 0.616], [8.083, 13.712, 3.93], [0.302, 13.254, 5.766], [11.976, 5.931, 0.991], [13.781, 10.55, 1.91], [9.067, 5.257, 5.193], [13.709, 1.463, 12.543], [13.294, 5.448, 6.167], [4.473, 3.918, 3.592], [2.617, 2.883, 10.8], [4.304, 7.767, 5.484], [4.301, 13.878, 5.555], [10.913, 3.775, 6.865], [4.094, 9.5, 2.012], [0.295, 3.384, 4.632], [0.961, 9.388, 7.346], [7.494, 12.756, 9.726], [11.515, 6.26, 3.983], [9.279, 2.538, 2.137], [12.482, 14.434, 9.077], [3.694, 10.491, 4.66], [11.09, 1.019, 5.719], [9.803, 13.857, 13.029], [6.729, 9.593, 11.911], [10.526, 6.177, 9.061], [9.956, 3.346, 11.969], [0.738, 11.279, 12.007], [2.774, 2.453, 0.304], [2.843, 9.939, 10.647], [13.369, 5.267, 10.514], [9.366, 9.675, 2.619], [6.433, 3.318, 13.432], [2.745, 0.573, 7.745], [11.761, 10.561, 8.735], [6.256, 12.762, 0.009], [3.031, 6.102, 8.76], [0.599, 7.274, 2.55], [5.942, 2.749, 7.007], [8.232, 4.601, 9.978], [9.091, 7.636, 6.901], [6.109, 7.305, 0.403], [2.64, 13.416, 12.452], [13.258, 13.35, 2.424], [6.843, 7.208, 8.721], [11.75, 10.785, 14.294], [2.626, 6.349, 12.626], [10.274, 8.015, 11.34], [6.809, 10.827, 6.221]], "Se": [[11.726, 6.119, 12.489], [4.482, 1.478, 9.425], [5.489, 5.359, 7.358], [13.806, 12.157, 8.659], [12.316, 13.646, 12.208], [1.372, 7.665, 10.581], [0.937, 4.617, 2.342], [3.183, 7.117, 2.563], [12.429, 12.606, 4.819], [11.323, 8.87, 4.187], [4.348, 5.126, 10.982], [9.104, 11.595, 5.027], [10.46, 8.595, 0.344], [10.974, 1.619, 0.359], [12.52, 9.355, 10.933], [13.494, 1.242, 6.795], [6.153, 12.503, 2.71], [4.846, 8.79, 7.904], [4.78, 4.91, 0.27], [12.907, 8.762, 7.212], [1.082, 10.433, 4.894], [6.717, 2.875, 4.465], [1.123, 0.271, 14.279], [1.689, 7.114, 6.336], [1.364, 4.014, 8.729], [4.264, 8.865, 12.681], [0.553, 4.491, 12.596], [8.313, 2.693, 8.19], [1.099, 14.181, 3.469], [10.261, 13.971, 7.806], [7.508, 6.918, 12.703], [3.049, 3.702, 5.726], [7.11, 1.722, 0.953], [12.2, 2.99, 3.57], [8.85, 1.068, 11.27], [0.408, 7.803, 14.427], [9.358, 11.833, 11.296], [4.551, 1.502, 12.985], [6.824, 14.183, 6.274], [7.255, 10.317, 14.362], [10.418, 12.022, 1.832], [3.696, 12.558, 0.379], [12.085, 2.943, 10.405], [0.764, 0.732, 10.516], [6.99, 8.63, 4.892], [8.071, 10.463, 8.531], [7.888, 6.53, 2.234], [3.805, 1.612, 2.478], [3.611, 12.538, 7.675], [5.507, 12.082, 11.354]]}}, "run_times": ["melt and quench on a learned NEP in LAMMPS, and an anneal on PET-MAD-S 1.6, 6 runs (100 atoms): 675 to 1,226 s each on 4 vCPUs (AMD EPYC, Intel Xeon).", "r²SCAN+rVV10 relaxation in VASP, 5 runs (100 atoms): 433 to 1,209 s each on 16 vCPUs (AMD EPYC, Intel Xeon).", "r²SCAN response to a field in VASP, 2 runs (100 atoms): 1,464 to 2,997 s each on 16 vCPUs (AMD EPYC, Intel Xeon).", "r²SCAN+rVV10 force constants in VASP, 2 runs (100 atoms): 423 to 739 s each on 16 vCPUs (AMD EPYC, Intel Xeon).", "r²SCAN+rVV10 elastic constants in VASP, 5 runs (100 atoms): 713 to 1,429 s each on 16 vCPUs (AMD EPYC, Intel Xeon).", "HSE06 levels in VASP, 3 runs (100 atoms): 148 to 236 s each on 16 vCPUs (AMD EPYC, Intel Xeon).", "r²SCAN optical spectrum in VASP, 3 runs (100 atoms): 549 to 749 s each on 16 vCPUs (AMD EPYC, Intel Xeon).", "r²SCAN response to a field in VASP, with no result: 5,948 s on 16 vCPUs (AMD EPYC)."]}